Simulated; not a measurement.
{"film": "amorphous InGaZnO₄ of low density (5.53 g/cm³)", "defect": "one H in an oxygen vacancy", "method": "Plane-wave PAW DFT in VASP 6.6.1, with the potentials In_d, Ga_d_GW, Zn, O and H, at 450 eV, in a periodic amorphous cell of about 72 metal atoms, made self-consistent at the one k-point (¼, ¼, ¼). Each run begins with a rough one in PBEsol, which in a charged cell gives a BRMIX warning, as it starts from neutral atoms. Every run is a single point at a structure that r²SCAN relaxed in our DFT code, in a cell that a learned potential had quenched. A defect's structure is a minimum from a search about one site. It needn't be the lowest there, nor its charge the stable one. The cell has one defect for about 100 O, and a uniform background cancels any charge. Its O are matched to the perfect film's by the least movement, which also names any vacant site, and a distance from the defect is from the nearest of that site and its H. r²SCAN and LAK are meta-GGAs, and HSE06 is a screened hybrid. A shift is a core electron's binding energy, as XPS sees it, less its element's mean in the perfect cell. An initial-state shift has no hole, and is that of the depth of r²SCAN's 1s level, for the metals too. A shift with the hole comes from the cost in total energy of taking an electron from one atom's O 1s, In 3d, Ga 2p or Zn 2p shell and out of the cell, while the valence electrons relax, without spin, and the atoms and the other core electrons are held. That cost less the 1s level's depth is set against its mean over eight O, or two atoms of that metal, drawn at random from the perfect cell, and the difference is added to the initial-state shift. A defect's cell is aligned with the perfect one on the levels of the half of the atoms that lie furthest from the defect. The atoms described are any hydroxyl's O, the nearest metal to any H on metal and, where electrons are trapped, the nearby metal or pair of metals whose spheres gain most s electrons in r²SCAN. Beside an H, those must also match the metals that hold the electrons in our DFT code. If that leaves no O or no metal, the most changed one is added, which is that within 4 Å whose 1s level the defect moves most, up or down. In, Ga and Zn count as bonded to O within 2.65, 2.35 and 2.5 Å, and to H within 2.45, 2.2 and 2.25, and H to O within 1.3.", "film's_making": "The film is modelled by 8 cubic, periodic and stoichiometric cells of 168 atoms, with no surface and no hydrogen of their own. A learned potential cooled each from a melt, at 10 K/ps from 1,900 to 700 K, in a swollen box that it then released, which left it less dense, with wider voids. r²SCAN relaxed the cells to zero pressure, though a cube keeps a shear stress of about 1 GPa, and aged them: it put a vacancy (neutral, and +2) or a proton at each O, or a hydride beside each metal atom, relaxed, undid that and relaxed again, and kept any form that was over 0.04 eV lower with no O–O or metal–metal bond. A wider search can still find lower ones. A sputtered or ALD film isn't made so, and its structure may differ.", "known_errors": "An initial-state shift can have the wrong sign beside a defect: in our first 450 or so defects, r²SCAN's hole added 0.4 to 1.0 eV at a hydroxyl, and took 0.3 to 1.0 eV from a metal with trapped electrons, 0.2 ± 0.1 from a hydride's metal and 0.1 ± 0.2 from an O beside a vacancy. Beside a charged defect that was alone, with no free carriers, the shifts would be roughly 0.2 eV higher for each positive charge and lower for each negative one, which can be 100% of them, and that isn't added. The few drawn atoms leave the zero of the shifts with a hole unsure by about 0.04 eV, or 8% of a shift of 0.5 eV. In five defects' cells, a cutoff of 600 eV or four k-points moved r²SCAN's shifts by at most 0.01 eV, or 2% of their mean size. Between gases, such shifts were within about 5% of those of PySCF with all electrons, though each metal had only two or three gases. No larger cell was tried, and no second code has repeated a film.", "lab_check": "Against hydroxyls' measured O 1s shifts in eight crystalline hydroxides and oxyhydroxides, r²SCAN's were 14% (0.16 eV) off on average, mostly too small, which passes our bar of 25%. LAK's and HSE06's were 12% off. In amorphous InGaZnO₄, ZnGa₂O₄ and ZnAl₂O₄, seven separations of O 1s from a metal's line, less the same in that metal's own oxide, were 92% (0.23 eV) off in r²SCAN, which misses that bar, though the sources themselves scatter by 0.1 to 0.3 eV. The shifts of metal–metal bonds in GaSe and InSe had the right sign and were 33% too small, but are too few for a test. No shift at a vacancy or a hydride was checked.", "series": "XPS shifts: single H atoms in oxygen vacancies in amorphous InGaZnO₄ of low density (5.53 g/cm³)", "cell": {"name": "cell 7, site 136", "atoms_with_no_defect": "In24 Ga24 Zn24 O96", "side_Å": 13.14, "film's_density_g/cm³": 5.53}, "charge": "−1", "hydrogen_is": "H on metal", "metals_about_the_vacant_site_in_the_perfect_film": "InGaZn", "atoms_within_4_Å_of_the_defect_or_described_below,_by_their_numbers_in_this_cell,_xyz_in_Å": "the vacant site: 0.43 -0.25 -0.05; H 167: 0.00 0.00 0.00; Zn 57: 0.58 0.75 1.42; In 4: -1.63 -1.03 -0.95; O 99: -2.43 0.94 -0.34; O 156: 0.69 2.42 -0.99; O 154: -0.69 -0.10 2.69; Ga 31: 1.97 1.32 -1.82; In 16: 1.69 -2.79 -0.44; O 162: 2.41 0.12 2.03; O 130: -0.46 -2.84 -1.02; O 109: 1.25 -0.01 -2.89; Zn 54: 3.31 -0.84 0.40; Zn 67: -1.31 2.49 -0.96; O 83: -2.29 -1.72 1.08; O 152: 3.39 0.66 -0.94; Zn 62: -0.92 -2.14 2.40; In 6: -2.73 0.24 1.97; O 102: 1.37 2.64 1.82; O 108: 0.89 -2.59 2.98; Ga 38: 2.10 -1.17 3.34; O 131: -1.72 -1.53 -3.15; Ga 32: 1.51 3.59 0.16", "about_this_form": ["Its H is bonded as at charge +1, and metals nearby trap the two further electrons. Except in Ga-rich films with no In, such forms nearly always lie over their site's form at +1 in HSE06, even with the Fermi level at the conduction edge.", "The film doesn't go back once this defect is undone, so its changes include a lasting rearrangement."], "atoms": [{"line": "O 1s of atom 156", "is": "the most changed O within 4 Å", "neighbours_(and_how_many_O_each_metal_has)": "Ga at 1.84 Å (4 O), Ga at 1.87 Å (4 O), Zn at 2.00 Å (4 O)", "from_the_defect_Å": 2.7, "in_the_perfect_film": "Ga at 1.82 Å (4 O), Ga at 1.89 Å (4 O), Zn at 1.97 Å (4 O)", "moved_from_there_Å": 0.09, "initial-state_shift_in_r²SCAN_eV": 0.73, "of_which_the_change_from_the_perfect_film_eV": 0.2, "shift_with_the_hole_eV": {"r²SCAN": 0.91, "LAK": 0.92, "HSE06": 0.94}}, {"line": "Zn 2p of atom 57", "is": "the nearest metal to an H on metal", "neighbours": "O at 1.98, 2.03 and 2.09 Å; H at 1.71 Å; nearest metal Zn at 3.02 Å", "from_the_defect_Å": 1.71, "in_the_perfect_film": "O at 1.93, 1.96, 2.00 and 2.07 Å; nearest metal Zn at 3.00 Å", "moved_from_there_Å": 0.26, "initial-state_shift_in_r²SCAN_eV": 0.74, "of_which_the_change_from_the_perfect_film_eV": 0.46, "shift_with_the_hole_eV": {"r²SCAN": 0.38, "LAK": 0.4, "HSE06": 0.37}}, {"line": "In 3d of atom 16", "is": "a metal with a share of the trapped electrons", "neighbours": "O at 2.14, 2.23 and 2.25 Å; nearest metal Zn at 2.67 Å", "from_the_defect_Å": 2.87, "in_the_perfect_film": "O at 2.01, 2.04, 2.06 and 2.14 Å; nearest metal In at 3.20 Å", "moved_from_there_Å": 0.78, "s_electrons_gained_in_r²SCAN": 0.18, "initial-state_shift_in_r²SCAN_eV": -0.08, "of_which_the_change_from_the_perfect_film_eV": -0.33, "shift_with_the_hole_eV": {"r²SCAN": -0.53, "LAK": -0.54, "HSE06": -0.6}}], "other_atoms_within_4_Å": {"columns": "the atom (and its neighbours), its distance from the defect in Å, its initial-state shift in r²SCAN, and the change in that from the perfect film, in eV", "rows": ["In 4 (5 O and 1 H, was 5 O) 2.15 0.21 0.15", "O 99 (In2GaZn) 2.63 0.24 -0.03", "O 154 (InZn3) 2.77 -0.12 -0.07", "Ga 31 (4 O) 2.82 0.44 0.40", "O 162 (GaZn3) 2.89 0.42 -0.14", "O 130 (In4, was In3) 2.91 -0.03 0.04", "O 109 (Ga3) 2.97 0.28 -0.12", "Zn 54 (3 O, was 4 O) 2.97 0.26 0.13", "Zn 67 (4 O) 2.97 0.16 0.03", "O 83 (In3Zn) 3.06 -0.18 0.08", "O 152 (InGaZn) 3.22 -0.09 -0.02", "Zn 62 (4 O) 3.34 0.12 0.04", "In 6 (6 O) 3.37 -0.14 0.09", "O 102 (GaZn3) 3.49 0.39 -0.13", "O 108 (Ga2Zn) 3.85 0.18 -0.03", "Ga 38 (4 O) 3.89 -0.18 -0.09", "O 131 (In3Zn, was In2Zn) 3.90 -0.49 0.10", "Ga 32 (4 O) 3.90 0.25 0.11"]}, "initial-state_shifts_in_r²SCAN_of_the_cell's_95_O": {"mean_change_from_the_perfect_film_of_the_11_within_4_Å_eV": -0.01, "greatest_eV": {"here": 0.97, "at_the_same_sites_in_the_perfect_film": 0.65}, "number_over_+0.8_eV": {"here": 2, "at_the_same_sites_in_the_perfect_film": 0}}, "rough_addition_to_the_shifts_beside_the_defect_if_it_were_alone,_with_no_background_or_free_carriers,_as_a_point_charge_in_the_film's_calculated_static_permittivity_eV": -0.23, "mean_seconds_for_one_hole_on_16_vCPUs,_with_the_last_two_starting_from_r²SCAN's_orbitals": {"the start in PBEsol": 292, "r²SCAN": 458, "LAK": 534, "HSE06": 2738}, "run_times": ["r²SCAN ground state, with core levels and field gradients, in VASP, 2 runs (168 atoms): 666 to 681 s each on 16 vCPUs (AMD EPYC, Intel Xeon).", "single points with a core hole in r²SCAN, then LAK, then HSE06, in VASP, 3 runs (168 atoms): 3,368 to 4,528 s each on 16 vCPUs (AMD EPYC, Intel Xeon).", "LAK ground state, with core levels and field gradients, in VASP (168 atoms): 967 s on 16 vCPUs (AMD EPYC).", "HSE06 ground state, with core levels and field gradients, in VASP (168 atoms): 3,074 s on 16 vCPUs (AMD EPYC)."]}